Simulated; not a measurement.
{"formula": "Y5AgSe8", "space_group": "F-43m", "property": "orbital make-up of the electronic states", "method": {"name": "r²SCAN+rVV10, with Löwdin's projections of the states", "program": "our DFT code", "known_error": "In our tests on 61 crystals, our DFT code and VASP agreed within 0.05 eV on a centre and 1 point on a share nine times in ten, but another choice of orbitals often changes a share by 10 to 60% of itself, and typically moves a centre by 0.1 eV, or by 0.3 for an early metal's d and 0.7 for a metal's p."}, "notes": ["Our DFT code projects the states on free atoms' orbitals, made orthogonal by Löwdin's method, and our own script averages over energy, so counts and shares are approximate.", "A shell's centre is the mean energy of the middle 80% of its filled states, over all its element's atoms, and its marks are the means around their 10% and 90% points. Its count includes its share of the bonds, so a formally empty shell has one too.", "Energies are from the valence-band top, and states are counted down to −12 eV, or −17 for Y 4d and Se 4p. A shell may have gaps between its marks, so its centre is a mean and needn't be a level. Weight in a distant band can pull a mark far out, and the centre too.", "The shares of the highest filled and the lowest empty state are means over any states that are degenerate with them. Those within 0.3 eV can differ, since a flatter band nearby can outweigh that state.", "The rest of the states lies in shells that aren't named, such as most elements' outer s, or in no orbital, as between the atoms. Most metals' empty p shells aren't projected on, so their neighbours' counts and shares take in part of that weight.", "The d shell of Y is wide enough to take in part of the neighbours' states, so its weight in the filled states can be too high.", "These states are calculated without spin–orbit coupling, which would split Se 4p.", "The remaining notes are on the crystal's structure and ground state.", "r²SCAN+rVV10 puts Cu's and Ag's filled d levels too high, so such a compound's gap is typically 0.6 to 1.1 eV too narrow, and can close."], "structure": {"cell": {"a": 11.756}, "sites": [["Ag", "4a", 0, 0, 0], ["Y", "4c", 0.25, 0.25, 0.25], ["Y", "16e", 0.6296, 0.6296, 0.6296], ["Se", "16e", 0.3836, 0.3836, 0.3836], ["Se", "16e", 0.8691, 0.8691, 0.8691]], "relaxed_in": "r²SCAN+rVV10", "starting_structure": "a calculated one from the Alexandria database"}, "values": {"filled_shells": {"Ag 4d": {"electrons_per_atom": 9.9, "centre_eV": -2.55, "lower_mark_eV": -3.4, "upper_mark_eV": -0.7}, "Y 4d": {"electrons_per_atom": 1.7, "centre_eV": null, "lower_mark_eV": null, "upper_mark_eV": -0.9}, "Se 4p": {"electrons_per_atom": 4.8, "centre_eV": -1.91, "lower_mark_eV": -3.3, "upper_mark_eV": -0.6}}, "shares_within_0.3_eV_of_the_valence_band_top_percent": {"Se 4p": 69, "Ag 4d": 18, "Y 4d": 9, "the rest": 4}, "shares_within_0.3_eV_of_the_conduction_band_bottom_percent": {"Y 4d": 84, "Se 4p": 6, "the rest": 10}, "shares_of_the_highest_filled_state_percent": {"Se 4p": 73, "Ag 4d": 15, "Y 4d": 8, "the rest": 4}, "shares_of_the_lowest_empty_state_percent": {"Y 4d": 92, "Se 4p": 4, "the rest": 3}}, "ground_state": {"method": "r²SCAN+rVV10", "program": "our DFT code", "energy_above_hull_meV_per_atom": 64, "magnetic_order": "none"}, "notes_on_the_results": {"notes": ["Part of Y 4d lies far down, among the s bands, which pull its lower mark down to −10.6 eV, and can pull its centre too, which comes out at −2.83 eV, so neither is given as a value.", "The remaining notes are on the crystal's structure and ground state.", "Another structure of this formula, one built by analogy in space group I-4, lies 25 meV per atom below the crystal."]}, "run_times": {"this_property": ["Our DFT code, r²SCAN+rVV10 single point with density of states (14 atoms, 4×4×4 k-mesh, 8×8×8 k-mesh for the density of states): 25 s on 16 vCPUs (AMD EPYC)."]}}